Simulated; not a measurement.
{"formula": "Nb4Rh3Ir", "space_group": "Pmmm", "property": "Mössbauer parameters", "of": {"nucleus": "193Ir"}, "method": {"name": "r²SCAN", "program": "dft", "known_error": "These runs use's own PAW data, which differ from the ground state's."}, "notes": ["Spin–orbit coupling is left out, which can move the gradients at and beside Ir. In our tests it moved some heavy elements' by next to nothing, and Bi's in Bi₂Se₃ by over half."], "values": {"sites": {"Ir": {"isomer_shift_mm_per_s": 1.29, "quadrupole_splitting_mm_per_s": -0.64, "Vzz_1e21_V_per_m2": -4.08, "asymmetry": 0.35, "Vzz_axis": "along a (towards a neighbouring Ir)"}}}, "structure": {"cell": {"a": 2.852, "b": 3.856, "c": 11.41}, "sites": [["Nb", "2q", 0, 0, 0.1256], ["Nb", "2q", 0, 0, 0.3763], ["Rh", "1f", 0.5, 0.5, 0], ["Rh", "2t", 0.5, 0.5, 0.2489], ["Ir", "1h", 0.5, 0.5, 0.5]], "relaxed_in": "r²SCAN", "starting_structure": "a calculated one from the Alexandria database"}, "ground_state": {"method": "r²SCAN", "program": "dft", "energy_above_hull_meV_per_atom": 45, "magnetic_order": "none"}, "notes_on_the_results": {"notes": ["The parameters are for atoms at rest. Velocities are for the γ ray of 73 keV. The splitting has the sign of eQVzz, for the ground level's tabulated quadrupole moment Q of +751 mb (Stone, IAEA, INDC(NDS)-0833, 2021).", "At Ir, a coarser mesh of k-points changes the quadrupole splitting by 0.06 mm/s.", "By Löwdin's projections in the DFT code, Ir's d orbitals hold 7.90 electrons, and dxy + dx²−y² − (dxz + dyz)/2 − dz² is 0.00, with z along the axis of Vzz. These counts move charge from anions to cations, so they compare only between sites with like neighbours, and to about 0.03 electron. A positive imbalance makes Vzz more positive, but uneven p orbitals, which aren't counted, often outweigh it.", "The isomer shift is against Ir metal, from the density at the nucleus by a straight line that is fitted to the measured shifts of 7 sites. So few sites make the known error itself unsure, and five of them are complex ions, which we calculated in salts of our own choice."]}, "run_times": {"this_property": ["r²SCAN single point with electric field gradients (8 atoms, 3,000 k-points): 2.2 min on 4 vCPUs (Intel Xeon).", "r²SCAN single point with electric field gradients on a coarser k-mesh as a check (8 atoms, 1,408 k-points): 2.2 min on 4 vCPUs (Intel Xeon).", "r²SCAN single point (8 atoms, 648 k-points): 64 s on 4 vCPUs (Intel Xeon).", "Together these used 22 vCPU-minutes."]}}